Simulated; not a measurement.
{"formula": "Y5Te5S2", "space_group": "C2/m", "property": "relaxed structure and formation energy", "method": {"name": "r²SCAN+rVV10", "program": "dft"}, "notes": ["A learned potential took the relaxation's first steps, and DFT finished it. No distortion of lower symmetry was looked for, except any that an order of spins or orbitals brings, so the crystal may be unstable against one.", "The values with spin–orbit coupling rest on a further run, with no atom moved. All the others leave it out.", "The hull is built from a list of measured and predicted phases of these elements, in the same method. Most of those were relaxed by a learned potential and then loosely by DFT, which in a few left the potential's cell as it was.", "In our tests the cohesive energies of 22 transition metals missed by 0.4 eV per atom on average, and a compound carries its elements' errors in proportion.", "The states at the Fermi level are averaged over about 0.1 eV.", "A label such as Y1 counts that element's sites, in the structure's order.", "The formation energy is relative to hcp Y (ferromagnetic in r²SCAN+rVV10, unlike the real metal; the moments lower that metal by about 40 meV per Y atom), trigonal Te and orthorhombic S₈.", "Our list of phases has no other structure of this formula, so none was compared."], "values": {"formation_energy_eV_per_atom": -1.853, "energy_above_hull_meV_per_atom": 49, "cohesive_energy_eV_per_atom": 5.22, "band_gap_eV": 0.0, "states_at_fermi_level_per_eV_per_atom": 0.16, "unenhanced_sommerfeld_coefficient_mJ_per_K2_per_mol_of_atoms": 0.38, "density_g_per_cm3": 5.5, "volume_Å3_per_atom": 28.85, "magnetic_order": "none", "formation_energy_with_spin_orbit_eV_per_atom": -1.847, "band_gap_with_spin_orbit_eV": 0.0, "states_at_fermi_level_with_spin_orbit_per_eV_per_atom": 0.16, "dimensions_of_bonding": 3, "is_polar": false, "nearest_neighbours_Å": {"Y–S": 2.68, "Y–Te": 3.01}, "neighbours": {"Y1": "2 S at 2.76 Å and 4 Te at 3.03 Å [YS₂Te₄ octahedron, angles 83 to 97°]", "Y2": "1 S at 2.68 Å and 5 Te (2 at 3.01, 2 at 3.06 and 1 at 3.14 Å) [YSTe₅ octahedron, angles 82 to 102°]", "Y3": "2 S at 2.80 Å (96° apart) and 6 Te (1 at 3.18, 4 at 3.21 and 1 at 3.87 Å)", "Te1": "6 Y (4 at 3.01 and 2 at 3.87 Å)", "Te2 and Te3": "5 Y at 3.03 to 3.21 Å", "S": "4 Y (1 at 2.68, 1 at 2.76 and 2 at 2.80 Å)"}, "lowest_mixture_of_other_formulas": [{"formula": "Y2Te3", "space_group": "Fddd", "share_of_atoms": 0.694, "formation_energy_eV_per_atom": -1.685, "structure_is_from": "the Materials Project"}, {"formula": "Y5S6", "space_group": "C2/m", "share_of_atoms": 0.306, "formation_energy_eV_per_atom": -2.397, "structure_is_from": "Alexandria"}], "energy_above_that_mixture_meV_per_atom": 49}, "structure": {"cell": {"a": 13.942, "b": 4.163, "c": 12.41, "beta": 105.97}, "sites": [["Y", "2a", 0, 0, 0], ["Y", "4i", 0.1058, 0, 0.3999], ["Y", "4i", 0.3245, 0, 0.198], ["Te", "2d", 0, 0.5, 0.5], ["Te", "4i", 0.249, 0, 0.6445], ["Te", "4i", 0.3356, 0, 0.9456], ["S", "4i", 0.0393, 0, 0.7936]], "relaxed_in": "r²SCAN+rVV10", "before_relaxation": {"source": "a calculated one from the Alexandria database", "space_group": "C2/m", "cell": {"a": 14.035, "b": 4.186, "c": 12.478, "beta": 105.84}, "sites": [["Y", "2a", 0, 0, 0], ["Y", "4i", 0.1054, 0, 0.3985], ["Y", "4i", 0.3246, 0, 0.1983], ["Te", "2d", 0, 0.5, 0.5], ["Te", "4i", 0.2482, 0, 0.6438], ["Te", "4i", 0.335, 0, 0.9458], ["S", "4i", 0.0402, 0, 0.794]]}}, "notes_on_the_results": {"notes": ["Through its 4 Te and 2 S, Y1 shares edges with 8 Y, and corners with 6 Y (Y–S/Te–Y 123 to 159°). Through its 5 Te and 1 S, Y2 shares edges with 10 Y, and corners with 5 Y (Y–S/Te–Y 123 to 180°). Through its 6 Te and 2 S, Y3 shares faces with 2 Y, edges with 10 Y, and corners with 5 Y.", "No lower state came from starting with parallel spins."], "on_the_method": {"known_error": "On compounds with a large volume per atom in our tests, it missed measured formation enthalpies by 0.06 eV per atom and volumes by 1.7% on average. Its competing phases and elements may have used any of our builds. Put on one zero, their energies agreed within 0.13 meV per atom in nine of ten, but about one magnetic run in fifty ended in another state."}}, "run_times": {"relaxation_and_ground_state": ["The learned potential PET-MAD, first guess at the structure, which DFT may not use (12 atoms): 17 s on 4 vCPUs (AMD EPYC).", "r²SCAN+rVV10 single point (12 atoms, 36 k-points, spin-polarised): 21 s on 4 vCPUs (AMD EPYC).", "r²SCAN+rVV10 single point, 4 runs (12 atoms): from 7 s (120 k-points, light settings) to 13 s (120 k-points, spin-polarised, light settings) on 16 vCPUs (AMD EPYC), summing to 42 s.", "r²SCAN+rVV10 relaxation (12 atoms, 120 k-points, 6 steps): 14 s on 16 vCPUs (AMD EPYC).", "r²SCAN+rVV10 single point with band energies (12 atoms, 150 k-points, bands at 236 k-points): 28 s on 16 vCPUs (AMD EPYC).", "r²SCAN+rVV10 single point with density of states (12 atoms, 81 k-points, 648-point k-mesh for the density of states): 14 s on 16 vCPUs (AMD EPYC).", "r²SCAN+rVV10+SOC single point with density of states (12 atoms, 81 k-points, 648-point k-mesh for the density of states): 59 s on 16 vCPUs (AMD EPYC).", "Together these used 44 vCPU-minutes."]}}